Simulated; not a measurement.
{"formula": "Ni5SbAs", "space_group": "P4/mmm", "property": "Mössbauer parameters", "of": {"nucleus": "121Sb"}, "method": {"name": "r²SCAN", "program": "dft", "known_error": "In our tests its isomer shifts missed 16 measured ones by 0.5 mm/s on average, and its quadrupole couplings missed 83 measured ones of various elements, three of them Sb's, by 10% in the median."}, "notes": ["The parameters are for atoms at rest. Velocities are for the γ ray of 37.13 keV. The coupling is eQVzz, for the ground level's tabulated quadrupole moment Q of −543 mb (Stone, IAEA, INDC(NDS)-0833, 2021).", "The hyperfine field rests on the calculated magnetic order, leaves out its orbital and dipolar parts, and isn't given as a value. At Sb in Pd₂MnSb it was 15% too large (Phys. Rev. C 13, OSTI 7362589).", "The isomer shift is against InSb, from the density at the nucleus by a straight line that is fitted to the measured shifts of 16 sites. In our tests that line put InSb itself at +0.47 mm/s, and not at zero. How well it ranks similar crystals hasn't been tested.", "Spin–orbit coupling is left out, which can move the gradients at and beside Sb. In our tests it moved some heavy elements' by next to nothing, and Bi's in Bi₂Se₃ by over half.", "The gradients are those of the magnetic state, whose order, uneven filling of the orbitals or slight distortion can give a site a gradient or an asymmetry that the structure's symmetry forbids."], "caution": "The crystal's structure or ground state is in some doubt; see the notes after the results.", "values": {"sites": {"Sb": {"isomer_shift_mm_per_s": 3.57, "quadrupole_coupling_mm_per_s": 0.99, "Vzz_1e21_V_per_m2": -2.27, "asymmetry": 0, "Vzz_axis": "along c", "contact_hyperfine_field_T": null}}}, "structure": {"cell": {"a": 3.761, "c": 6.345}, "sites": [["Ni", "1a", 0, 0, 0], ["Ni", "4i", 0, 0.5, 0.283], ["Sb", "1c", 0.5, 0.5, 0], ["As", "1b", 0, 0, 0.5]], "relaxed_in": "r²SCAN", "starting_structure": "a calculated one from the Alexandria database"}, "ground_state": {"method": "r²SCAN", "program": "dft", "energy_above_hull_meV_per_atom": 12, "magnetic_order": "ferromagnetic", "kind_of_order_is_decided_in_this_method": false}, "notes_on_the_results": {"notes": ["At Sb the calculation gives a contact hyperfine field of +4.4 T, counted as positive along the crystal's net spin moment.", "By Löwdin's projections, Sb's valence shell holds 1.57 s and 3.73 p electrons, of which the p orbital along the axis of Vzz holds 1.27 electrons, and the two across it 1.23 each on average. These counts move charge from anions to cations, so they compare only between sites with like neighbours, and to about 0.03 electron. In our tests an imbalance of under 0.2 electron followed the gradient poorly. In a few test crystals an s electron was worth about −19 mm/s of shift, and a p electron +1.", "The remaining notes are on the crystal's structure and ground state.", "The magnetic order is undecided, since the lowest states are too close to rank with confidence. DFT often gives a metal weak moments that the real one lacks, so this one's may not be real.", "The moments vanish in a run with spin–orbit coupling, so the magnetic order that is given may exist only without it."]}, "run_times": {"this_property": ["r²SCAN single point with electric field gradients, 2 runs (7 atoms, spin-polarised): 58 s (2,016 k-points) and 1.8 min (4,356 k-points) on 16 vCPUs (AMD EPYC).", "r²SCAN single point (7 atoms, 968 k-points, spin-polarised): 2.3 min on 4 vCPUs (AMD EPYC).", "Together these used 54 vCPU-minutes."]}}